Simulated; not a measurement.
{"formula": "Ba2Ag4SbAs3", "space_group": "P-4m2", "property": "electric field gradients and quadrupole couplings", "method": {"name": "r²SCAN", "program": "dft", "known_error": "In our tests on 74 crystals, 83 quadrupole couplings of various elements lay typically 10% from the measured ones, and within 25% four times in five, though small ones can be far off."}, "notes": ["The gradients are for atoms at rest. Vzz is the tensor's principal value of largest size. A coupling is the size of eQVzz/h, for the isotope's tabulated quadrupole moment Q (Stone, IAEA, INDC(NDS)-0833, 2021). A site's number counts its element's sites in the structure's order.", "Spin–orbit coupling is left out, which can move the gradients at and beside Sb. In our tests it moved some heavy elements' by next to nothing, and Bi's in Bi₂Se₃ by over half."], "caution": "Some of these results are doubtful; see the notes after them.", "values": {"sites": {"Ba": {"Vzz_1e21_V_per_m2": 2.75, "asymmetry": 0.21, "isotope": "137Ba", "quadrupole_coupling_size_MHz": 15.7, "highest_NQR_line_MHz": 7.91}, "Ag1": {"Vzz_1e21_V_per_m2": 0.82, "asymmetry": 0.0}, "Ag2": {"Vzz_1e21_V_per_m2": 0.79, "asymmetry": 0.0}, "Ag3": {"Vzz_1e21_V_per_m2": -7.45, "asymmetry": 0.1}, "Sb": {"Vzz_1e21_V_per_m2": -31.7, "asymmetry": 0.0, "isotope": "121Sb", "quadrupole_coupling_size_MHz": 416, "highest_NQR_line_MHz": 125}, "As1": {"Vzz_1e21_V_per_m2": -19.9, "asymmetry": 0.0, "Vzz_axis": "along c", "isotope": "75As", "quadrupole_coupling_size_MHz": 150, "highest_NQR_line_MHz": 74.8}, "As2": {"Vzz_1e21_V_per_m2": 3.46, "asymmetry": 0.27, "Vzz_axis": "along c (towards a neighbouring Ag)", "isotope": "75As", "quadrupole_coupling_size_MHz": 26.0, "highest_NQR_line_MHz": 13.2}}}, "structure": {"cell": {"a": 4.631, "c": 11.355}, "sites": [["Ba", "2g", 0, 0.5, 0.2362], ["Ag", "1a", 0, 0, 0], ["Ag", "1b", 0.5, 0.5, 0], ["Ag", "2g", 0, 0.5, 0.6393], ["Sb", "1c", 0.5, 0.5, 0.5], ["As", "1d", 0, 0, 0.5], ["As", "2g", 0, 0.5, 0.8685]], "relaxed_in": "r²SCAN", "starting_structure": "a calculated one from the Alexandria database"}, "ground_state": {"method": "r²SCAN", "program": "dft", "energy_above_hull_meV_per_atom": 37, "magnetic_order": "none"}, "notes_on_the_results": {"notes": ["By Löwdin's projections, As1's p orbital along the axis of Vzz holds 1.43 electrons, and the two across it 1.12 each on average; As2's p orbital along the axis of Vzz holds 1.35 electrons, and the two across it 1.37 each on average. These counts move charge from anions to cations, so they compare only between sites with like neighbours, and to about 0.03 electron. In our tests such counts followed large changes of a gradient, but not always those of about 10%.", "At Ba, Ag1, Ag2, Ag3 and Sb, a coarser mesh of k-points may change the gradient by up to a quarter, or by 0.04 × 10²¹ V/m² where it is small."]}, "run_times": {"this_property": ["r²SCAN single point with electric field gradients, 2 runs (10 atoms): 18 s (768 k-points) and 30 s (1,620 k-points) on 16 vCPUs (AMD EPYC).", "r²SCAN single point (10 atoms, 384 k-points): 56 s on 4 vCPUs (AMD EPYC).", "Together these used 17 vCPU-minutes."]}}